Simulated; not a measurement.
{"formula": "Cs3F5", "space_group": "Fdd2", "property": "Bader charges", "method": {"name": "r²SCAN, with Bader's analysis of the density", "program": "our DFT code", "known_error": "In our tests on over 100 crystals, our DFT code's and VASP's mean charges of an element differed by 0.01 e in the median, and by about 0.3 e at most, in perchlorates, where our DFT code's match a calculation with all the electrons."}, "notes": ["Sites are numbered by element in the order of the structure's list, and are given only where an element's atoms differ by 0.05 e or more.", "A Bader charge is not an oxidation state: in a salt it's usually smaller, and in an alloy it also counts how the atoms share the space.", "Our own script averages the atoms' charges, and gives any maximum of the density on a bond between two like atoms of a non-metal or metalloid to those atoms.", "The remaining notes are on the crystal's structure and ground state.", "Where the moments lie on non-metals, the gap in r²SCAN can be far narrower than a hybrid functional's.", "r²SCAN can choose the wrong magnetic order, or give one to a crystal that really has none."], "caution": "The crystal's structure or ground state is in some doubt; see the notes after the results.", "structure": {"cell": {"a": 5.464, "b": 17.643, "c": 15.182}, "sites": [["Cs", "8a", 0, 0, 0], ["Cs", "16b", 0.03, 0.1639, 0.5203], ["F", "8a", 0, 0, 0.4254], ["F", "16b", 0.0575, 0.1383, 0.1151], ["F", "16b", 0.0427, 0.1888, 0.9108]], "relaxed_in": "r²SCAN", "starting_structure": "a calculated one from the Alexandria database"}, "values": {"mean_charges_e": {"Cs": 0.92, "F": -0.55}, "charges_of_unlike_sites_e": {"F1": -0.81, "F2": -0.47, "F3": -0.5}, "mean_basin_volumes_Å3": {"Cs": 34.0, "F": 16.2}}, "ground_state": {"method": "r²SCAN", "program": "our DFT code", "energy_above_hull_meV_per_atom": 48, "magnetic_order": "antiferromagnetic", "kind_of_order_is_decided_in_this_method": false}, "notes_on_the_results": {"notes": ["The remaining notes are on the crystal's structure and ground state.", "The magnetic order is undecided, since the lowest states are too close to rank with confidence.", "The gap depends on the order: in r²SCAN and on the same k-points, another state, with a net moment of 2.0 μB per formula unit, has a gap that is 0.17 eV narrower."]}, "run_times": {"this_property": ["Our DFT code, r²SCAN single point with Bader charges (32 atoms, 80 k-points, spin-polarised): 91 s on 16 vCPUs (Intel Xeon)."]}}